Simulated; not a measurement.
{"formula": "Cs4SrSn3Se9", "space_group": "R3", "property": "Pockels effect", "method": {"name": "r²SCAN perturbation theory for χ⁽²⁾, the Raman tensors and the Born charges, and r²SCAN+rVV10 finite displacements for the vibrations at Γ, in a clamped cell at 0 K and at low optical frequency", "program": "The DFT code, with our own scripts for combining those by Veithen, Gonze and Ghosez's formula", "known_error": "In our tests on ten bulk crystals with gaps over 1.5 eV in r²SCAN, a main entry was typically 16% from the measured one and 0.6 to 1.3 times it, but three or four times off against films of AlN and GaN, and other entries were rougher."}, "notes": ["r is in Voigt's notation, with x along a and z along c. Symmetry gives the entries that aren't listed, and all change sign in the inverted crystal.", "Each largest value is over all polarisations of the light and directions of the field. The field's sense, which isn't given, is the one that makes r positive, and its parts' signs follow that.", "A field E changes the refractive index n by −n³rE/2.", "Where a cation has a lone pair, as Pb, Bi and Sn can, r²SCAN can greatly overstate the polar distortion, as it did in PbTiO₃ and Sn₂P₂S₆.", "The values leave out spin–orbit coupling.", "The remaining notes are on the crystal's structure and ground state.", "The gap in r²SCAN+rVV10 is typically 20 to 30% too narrow, by our tests."], "values": {"largest_r_pm_per_V": 7.38, "largest_n3r_pm_per_V": 80.3, "largest_n3r_over_the_permittivity_along_the_field_pm_per_V": 8.93, "of_the_largest_r": {"light_polarised": "along c", "field": "along c", "electrons_part_pm_per_V": 4.76, "ions_part_pm_per_V": 2.62, "clamped_permittivity_along_the_field": 8.99, "vibrations_that_give_most": [{"frequency_cm-1": 83, "part_pm_per_V": 3.04, "kinetic_energy": "58% on Se, 21% on Sn and 11% on Cs"}, {"frequency_cm-1": 148, "part_pm_per_V": 1.24, "kinetic_energy": "60% on Sr and 37% on Se"}, {"frequency_cm-1": 204, "part_pm_per_V": -1.16, "kinetic_energy": "70% on Se and 30% on Sn"}]}, "r_pm_per_V": {"r33": 7.38, "r22": -3.85, "r51": -2.79, "r13": -1.93, "r11": 0.65, "r41": -0.57}, "electrons_parts_pm_per_V": {"r33": 4.76, "r22": -2.54, "r51": -1.55, "r13": -1.55, "r11": 1.02, "r41": 0.0}, "ions_parts_pm_per_V": {"r33": 2.62, "r22": -1.31, "r51": -1.24, "r13": -0.37, "r11": -0.37, "r41": -0.57}, "refractive_indices_for_light_polarised": {"across c": 2.216, "along c": 2.216}}, "structure": {"cell": {"a": 14.534, "c": 9.732}, "sites": [["Cs", "3a", 0, 0, 0], ["Cs", "9b", 0.0043, 0.5614, 0.3191], ["Sr", "3a", 0, 0, 0.4622], ["Sn", "9b", 0.0149, 0.4426, 0.9172], ["Se", "9b", 0.0268, 0.4331, 0.6545], ["Se", "9b", 0.0312, 0.8372, 0.2918], ["Se", "9b", 0.1719, 0.0545, 0.6874]], "relaxed_in": "r²SCAN+rVV10", "starting_structure": "a measured one from the Crystallography Open Database"}, "ground_state": {"method": "r²SCAN+rVV10", "program": "dft", "energy_above_hull_meV_per_atom": 0, "magnetic_order": "none"}, "notes_on_the_results": {"notes": ["The electrons' response keeps r²SCAN's own gap, which is about 2.1 eV on its k-mesh, though a mesh can miss the band edges. The cell is clamped, as above its acoustic resonances, so the part that a piezoelectric strain adds is left out.", "The product n³r is largest for about the same light and field as r.", "The ratio of n³r to the clamped permittivity along the field is largest for about the same light and field as r."]}, "run_times": {"this_property": ["r²SCAN DFPT Raman tensors and χ⁽²⁾ with their ground state (17 atoms, 3×3×3 k-mesh, further k-points of its own for the field's response): 6.8 min on 16 vCPUs (Intel Xeon).", "r²SCAN+rVV10 finite-difference Γ-point phonons with their ground state (17 atoms, 3×3×3 k-mesh): 6.5 min on 16 vCPUs (Intel Xeon).", "r²SCAN DFPT permittivity and Born charges with their ground state (17 atoms, 3×3×3 k-mesh, further k-points of its own for the field's response): 53 s on 16 vCPUs (Intel Xeon).", "Together these used 3.8 vCPU-hours."]}}